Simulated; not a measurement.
{"formula": "HfRu3Al2", "space_group": "P4/mmm", "property": "electric field gradients and quadrupole couplings", "method": {"name": "r²SCAN", "program": "dft", "known_error": "In our tests on 74 crystals, 83 quadrupole couplings of various elements lay typically 10% from the measured ones, and within 25% four times in five, though small ones can be far off."}, "notes": ["The gradients are for atoms at rest. Vzz is the tensor's principal value of largest size. A coupling is the size of eQVzz/h, for the isotope's tabulated quadrupole moment Q (Stone, IAEA, INDC(NDS)-0833, 2021). A site's number counts its element's sites in the structure's order.", "Spin–orbit coupling is left out, which can move the gradients at and beside Hf. In our tests it moved some heavy elements' by next to nothing, and Bi's in Bi₂Se₃ by over half."], "caution": "Some of these results are doubtful; see the notes after them.", "values": {"sites": {"Hf": {"Vzz_1e21_V_per_m2": -2.34, "asymmetry": 0.0, "isotope": "177Hf", "quadrupole_coupling_size_MHz": 190, "highest_NQR_line_MHz": 40.8}, "Ru1": {"Vzz_1e21_V_per_m2": -2.71, "asymmetry": 0.0, "isotope": "101Ru", "quadrupole_coupling_size_MHz": 30.2, "highest_NQR_line_MHz": 9.05}, "Ru2": {"Vzz_1e21_V_per_m2": 0.53, "asymmetry": 0.0, "isotope": "101Ru", "quadrupole_coupling_size_MHz": 5.86, "highest_NQR_line_MHz": 1.76}, "Al": {"Vzz_1e21_V_per_m2": -0.48, "asymmetry": 0.0, "Vzz_axis": "along c (towards a neighbouring Al)", "isotope": "27Al", "quadrupole_coupling_size_MHz": 1.71, "highest_NQR_line_MHz": 0.512}}}, "structure": {"cell": {"a": 3.1, "c": 9.066}, "sites": [["Hf", "1a", 0, 0, 0], ["Ru", "1d", 0.5, 0.5, 0.5], ["Ru", "2h", 0.5, 0.5, 0.1797], ["Al", "2g", 0, 0, 0.3419]], "relaxed_in": "r²SCAN", "starting_structure": "a calculated one from the Alexandria database"}, "ground_state": {"method": "r²SCAN", "program": "dft", "energy_above_hull_meV_per_atom": 28, "magnetic_order": "none"}, "notes_on_the_results": {"notes": ["By Löwdin's projections, Al's p orbital along the axis of Vzz holds 0.76 electrons, and the two across it 0.71 each on average. These counts move charge from anions to cations, so they compare only between sites with like neighbours, and to about 0.03 electron. In our tests an imbalance of under 0.2 electron followed the gradient poorly.", "At Hf, Ru1 and Ru2, a coarser mesh of k-points may change the gradient by up to a quarter, or by 0.04 × 10²¹ V/m² where it is small."]}, "run_times": {"this_property": ["r²SCAN single point with electric field gradients (6 atoms, 4,332 k-points): 11 s on 16 vCPUs (AMD EPYC).", "r²SCAN single point with electric field gradients (6 atoms, 2,000 k-points): 19 s on 4 vCPUs (AMD EPYC).", "r²SCAN single point (6 atoms, 968 k-points): 14 s on 4 vCPUs (AMD EPYC).", "Together these used 5.1 vCPU-minutes."]}}